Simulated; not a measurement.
{"formula": "LiGe2MoO6", "space_group": "C2/c", "property": "effective masses", "method": {"name": "r²SCAN+U without spin–orbit coupling or phonons, as the bare bands' conductivity masses, averaged over each edge's carriers at 300 K", "program": "The DFT code and BoltzTraP2 26.3.1"}, "notes": ["A carrier's mass is the harmonic mean over directions.", "The distance to the next band is the least at one k-point, among the states within 0.1 eV of the edge.", "The moments are held in their order, which a real crystal may have lost at 300 K. Another order, even of nearly the same energy, can halve or double a heavy mass.", "Values are capped at 50 mₑ. A heavier mass is only rough, and the interpolation's noise can make it far too light.", "These masses can depend strongly on the U, and with the same U two codes differed by a quarter in one of our tests. Real carriers in such a crystal may hop as small polarons, which are left out.", "Coordinates of k are in the reciprocal axes of the conventional cell.", "The remaining notes are on the crystal's structure and ground state.", "The gap in r²SCAN+U may be too narrow, but a U on Mo or W can also open a gap in a crystal that is really a metal.", "r²SCAN+U can choose the wrong magnetic order, or give one to a crystal that really has none."], "caution": "Some of these results are doubtful; see the notes after them.", "values": {"electron_mass_mₑ": 0.48, "electron_masses_by_direction_mₑ": {"at 3° from the normal to the ab plane": 0.46, "at 3° from a": 0.49, "along b": 0.5}, "electron_density_of_states_mass_mₑ": 0.47, "effective_density_of_conduction_states_at_300_K_per_cm3": 8.1e+18, "conduction_bottom_at": "Γ", "distance_to_the_next_conduction_band_of_its_spin_eV": 1.32, "hole_mass_mₑ": 48, "hole_masses_by_direction_mₑ": {"along b": 30, "at 13° from a": "over 50", "at 13° from the normal to the ab plane": "over 50"}, "hole_density_of_states_mass_mₑ": 28, "effective_density_of_valence_states_at_300_K_per_cm3": 3.7e+21, "valence_top_at": "zone-boundary point k = (0, 0, 0.5)", "distance_to_the_next_valence_band_of_its_spin_eV": 0.01}, "structure": {"cell": {"a": 9.918, "b": 9.057, "c": 5.295, "beta": 103.58}, "sites": [["Li", "4e", 0, 0.2662, 0.25], ["Ge", "8f", 0.1968, 0.4076, 0.7687], ["Mo", "4e", 0, 0.9077, 0.25], ["O", "8f", 0.1196, 0.0893, 0.1423], ["O", "8f", 0.1191, 0.2512, 0.619], ["O", "8f", 0.1427, 0.4393, 1.0604]], "relaxed_in": "r²SCAN+U (U = 2.7 eV on Mo)", "starting_structure": "a calculated one from the Alexandria database"}, "ground_state": {"method": "r²SCAN+U", "program": "dft", "energy_above_hull_meV_per_atom": 0, "magnetic_order": "antiferromagnetic"}, "notes_on_the_results": {"notes": ["Holes, whose edge lies at the zone-boundary point k = (0, 0, 0.5): 29.8 mₑ along b, 51 at 13° from a and 110 at 13° from the normal to the ab plane, with a harmonic mean of 47.8. Their density-of-states mass, with all bands and valleys, is 28.0 mₑ. At the edge's own wavevector, the next band of its spin lies 0.49 eV lower. Among the states within 0.1 eV of the edge, that vertical distance falls to about 0.01 eV.", "The remaining notes are on the crystal's structure and ground state.", "A U works against bonds between atoms of Mo or W, and favours moments in their place. In this crystal, atoms of Mo or W have moments, and their polyhedra share edges or faces. Not all such neighbours really bond. But if these do, their moments, their couplings and the gap may be false, and a form with shorter bonds may be more stable. An oxide may also seem much more stable than it is: of 36 with such moments, the U lowered the energy above the hull in 28, and by over 100 meV per atom in 11."], "on_the_method": {"known_error": "We have no test on magnets or on bands as narrow as its holes', whose masses depend strongly on the functional and the U, and whose real carriers often hop as small polarons."}}, "run_times": {"this_property": ["r²SCAN+U single point with band energies, 5 runs (20 atoms, 180 k-points, spin-polarised): from 44 s (bands at 124 k-points) to 2.1 min (bands at 320 k-points) on 16 vCPUs (Intel Xeon), summing to 6.5 min.", "BoltzTraP2, band interpolation and Boltzmann transport (20 atoms, 8 bands, 315 irreducible k-points): 4 s on 4 vCPUs (AMD EPYC).", "Together these used 1.7 vCPU-hours."]}}